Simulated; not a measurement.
{"formula": "C15H18ClNO", "space_group": "P-1", "property": "refractive index and optical absorption", "method": {"name": "r²SCAN+rVV10 by independent particles, moved to HSE06's gap, without excitons, local fields, phonons or spin–orbit coupling", "program": "dft", "known_error": "In our tests on three crystals of molecules or rare-gas atoms the refractive index was 6 to 9% too high, partly because their relaxed cells are denser than the measured ones."}, "notes": ["Local fields, which are strong in a molecule or a molecular ion, would lower the index most along its bonds, and can halve the birefringence, though they hardly changed a carbonate's.", "The onsets rest on HSE06's gap, which is too narrow in such crystals, and leave out excitons, which lower a real edge and so take back much of that error, or reverse it. In our two tests, that gap lay 0.3 and 0.4 eV above the measured edge of absorption.", "Coordinates of k are in the reciprocal axes of the conventional cell.", "The remaining notes are on the crystal's structure and ground state.", "In a crystal of molecules, the gap in r²SCAN+rVV10 was typically 35 to 45% narrower than by G₀W₀ in our tests."], "structure": {"cell": {"a": 5.232, "b": 9.199, "c": 13.427, "alpha": 94.31, "beta": 94.68, "gamma": 97.63}, "sites": [["C", "2i", -0.0006, 0.325, 0.0481], ["C", "2i", 0.0152, 0.7826, 0.1262], ["C", "2i", 0.039, 0.1146, 0.7896], ["C", "2i", 0.0616, 0.3123, 0.6756], ["C", "2i", 0.0827, 0.572, 0.6731], ["C", "2i", 0.0933, 0.2285, 0.9683], ["C", "2i", 0.1378, 0.4455, 0.3939], ["C", "2i", 0.1582, 0.7091, 0.3934], ["C", "2i", 0.153, 0.9746, 0.3772], ["C", "2i", 0.1876, 0.4535, 0.7111], ["C", "2i", 0.2094, 0.9752, 0.2671], ["C", "2i", 0.2567, 0.5864, 0.4266], ["C", "2i", 0.2807, 0.862, 0.4328], ["C", "2i", 0.3046, 0.1446, 1.0043], ["C", "2i", 0.4233, 0.4733, 0.7842], ["H", "2i", 0.0625, 0.7392, 0.8905], ["H", "2i", 0.1669, 0.0382, 0.816], ["H", "2i", 0.1627, 0.6224, 0.9808], ["H", "2i", 0.1685, 0.7167, 0.1435], ["H", "2i", 0.1542, 0.4108, 0.0817], ["H", "2i", 0.2096, 0.3493, 0.4211], ["H", "2i", 0.187, 0.0834, 0.4184], ["H", "2i", 0.2246, 0.0496, 0.0423], ["H", "2i", 0.2385, 0.0863, 0.243], ["H", "2i", 0.2574, 0.8786, 0.513], ["H", "2i", 0.4125, 0.1046, 0.9444], ["H", "2i", 0.3706, 0.4862, 0.8613], ["H", "2i", 0.3812, 0.923, 0.2543], ["H", "2i", 0.4273, 0.6022, 0.4798], ["H", "2i", 0.4418, 0.2136, 0.0599], ["H", "2i", 0.4439, 0.4297, 0.2287], ["H", "2i", 0.4883, 0.8756, 0.4246], ["H", "2i", 0.5212, 0.3762, 0.7771], ["O", "2i", 0.1248, 0.0724, 0.6283], ["N", "2i", 0.1736, 0.1873, 0.7085], ["Cl", "2i", 0.2388, 0.7515, 0.7049]], "relaxed_in": "r²SCAN+rVV10", "starting_structure": "a measured one from the Crystallography Open Database"}, "values": {"refractive_index_at_long_wavelengths": 1.73, "electronic_permittivity": 2.98, "refractive_index_at_589_nm": 1.76, "refractive_index_at_589_nm_by_polarisation": {"at 38° from a": 1.61, "at 28° from b": 1.81, "at 53° from c": 1.86}, "birefringence_at_long_wavelengths": 0.226, "birefringence_at_589_nm": 0.253, "abbe_number": 30, "onset_of_direct_absorption_at_1_per_μm_eV": 4.89, "onset_above_band_gap_eV": 0.02, "onset_of_direct_absorption_at_10_per_μm_eV": 4.95, "direct_absorption_at_589_nm_per_μm": 0, "efficiency_of_an_ideal_solar_cell_0.5_μm_thick_by_direct_absorption_percent": 0.0}, "ground_state": {"method": "r²SCAN+rVV10", "program": "dft", "energy_above_hull_meV_per_atom": 235, "magnetic_order": "none"}, "notes_on_the_results": {"notes": ["Every transition is moved up by 0.90 eV, which makes the least direct gap 4.89 eV, as in HSE06. That is also its band gap, to within 0.02 eV.", "The transition across r²SCAN+rVV10's least direct gap, at the zone-boundary point k = (0.5, 0, 0), is weak: its Kane energy 2|p|²/m is 0.81 eV, as a mean over polarisations. The first transition at that point whose mean Kane energy is 1 eV or more lies 0.54 eV higher. But absorption is strong just above that gap, so the transition across the least direct gap doesn't describe the edge.", "Some polarisation reaches 1 per μm at 4.89 eV, and at 5.32 eV all of them do, a spread of 0.43 eV. The first polarisation lies at 10° from b and the last at 37° from c, 86° apart.", "Up to 12 eV, the mean ε₂, smoothed by 0.1 eV, has peaks of 2.8 at 5.6 eV, 3.2 at 6.2 eV and 2.8 at 11.4 eV."]}, "run_times": {"this_property": ["HSE06 single point with band energies (72 atoms, 12 k-points, bands at 4 k-points): 25 s on 32 vCPUs (AMD EPYC).", "r²SCAN+rVV10 single point with independent-particle optics (72 atoms, 30 k-points, 258 bands, k·p interpolation between the k-points): 81 s on 16 vCPUs (Intel Xeon).", "r²SCAN+rVV10 single point with independent-particle optics (72 atoms, 30 k-points, 1 k-point for the optics, 105 empty bands): 21 s on 16 vCPUs (AMD EPYC).", "Together these used 41 vCPU-minutes."]}}